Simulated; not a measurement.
{"series": "Capture at the levels of Hg_Ge in rutile GeO₂", "what_changes": "the charge", "about": "These values are gathered from the members' own records, and the series may have further members that aren't given here. A pair of members is compared in the methods that have both. The methods disagree on it if two put it in opposite orders, each by more than any stated margin, and it's otherwise too close to tell if one is within that margin. Signs are counted likewise. A percentage is null where the mean size is within the margin. Agreement between methods doesn't show that they're right.", "quantities": [{"quantity": "the level above the valence band, in eV", "methods_and_checks": ["DFT, in supercells of 120 to 224 sites, with the screened hybrid HSE06, r²SCAN with 1/ε∞ of exact exchange (DD-r²SCAN), the middle-range hybrid HISS and plain r²SCAN. Each has its own band edges and its own curves, along the line between the two charges' minima. A small v is a vacancy. HSE06's levels passed their lab check, missing 55 measured ones, mostly in Si, Ge and GaN, by 0.13 eV on average (10% of the gap), while HISS's and r²SCAN's failed it. HSE06's differences within a host missed by 0.14 eV, nearly their own mean size, its only three in oxides were about 0.4 eV too shallow, and no gate oxide or silicon nitride was checked."], "members": [{"member": "(+2/+1)", "note": "Its own record has further notes. It's outside the gap in r²SCAN.", "HSE06": 0.05, "DD-r²SCAN": 0.47, "r²SCAN": -0.5}, {"member": "(+1/0)", "note": "It's outside the gap in r²SCAN.", "HSE06": 0.53, "DD-r²SCAN": 0.92, "HISS": 0.92, "r²SCAN": -0.06}, {"member": "(0/-1)", "HSE06": 1.67, "DD-r²SCAN": 2.2, "HISS": 2.12, "r²SCAN": 1.03}, {"member": "(-1/-2)", "HSE06": 2.41, "DD-r²SCAN": 2.93, "HISS": 2.9, "r²SCAN": 1.76}]}, {"quantity": "the mean of the two charges' relaxation energies, in eV", "methods_and_checks": ["DFT, in supercells of 120 to 224 sites, with the screened hybrid HSE06, r²SCAN with 1/ε∞ of exact exchange (DD-r²SCAN), the middle-range hybrid HISS and plain r²SCAN. Each has its own band edges and its own curves, along the line between the two charges' minima. A small v is a vacancy. These missed their lab check: 20 in HSE06, mostly in GaN, were too large by 0.17 eV on average (53% of their mean), as an offset and not a factor, though changes within a host were good to 28%."], "members": [{"member": "(+2/+1)", "note": "Its own record has further notes.", "HSE06": 0.84, "DD-r²SCAN": 0.9, "r²SCAN": 0.57}, {"member": "(+1/0)", "note": "r²SCAN's rests on an extended curve.", "HSE06": 0.9, "HISS": 1.04, "r²SCAN": 0.71}, {"member": "(0/-1)", "HSE06": 0.83, "DD-r²SCAN": 0.88, "HISS": 0.93, "r²SCAN": 0.75}, {"member": "(-1/-2)", "HSE06": 0.94, "DD-r²SCAN": 0.99, "HISS": 1.06, "r²SCAN": 0.83}]}, {"quantity": "the classical barrier to capturing an electron, in eV, where the level is in the gap and the curves give one under 2.5", "methods_and_checks": ["DFT, in supercells of 120 to 224 sites, with the screened hybrid HSE06, r²SCAN with 1/ε∞ of exact exchange (DD-r²SCAN), the middle-range hybrid HISS and plain r²SCAN. Each has its own band edges and its own curves, along the line between the two charges' minima. A small v is a vacancy. These missed their lab check: half of 16 in HSE06 were 0.12 to 2.3 eV where the measured activation energy is under 0.09, so a high one doesn't show that the real capture is slow."], "members": [{"member": "(+2/+1)", "note": "Its own record has further notes. HSE06's rests on an extended curve."}, {"member": "(+1/0)"}, {"member": "(0/-1)", "note": "HSE06's, DD-r²SCAN's, HISS's and r²SCAN's rest on an extended curve."}, {"member": "(-1/-2)", "HSE06": 0.04, "r²SCAN": 0.0}]}, {"quantity": "the classical barrier to capturing a hole, in eV, where the level is in the gap and the curves give one under 2.5", "methods_and_checks": ["DFT, in supercells of 120 to 224 sites, with the screened hybrid HSE06, r²SCAN with 1/ε∞ of exact exchange (DD-r²SCAN), the middle-range hybrid HISS and plain r²SCAN. Each has its own band edges and its own curves, along the line between the two charges' minima. A small v is a vacancy. These missed their lab check: half of 16 in HSE06 were 0.12 to 2.3 eV where the measured activation energy is under 0.09, so a high one doesn't show that the real capture is slow."], "members": [{"member": "(+2/+1)", "note": "Its own record has further notes.", "DD-r²SCAN": 0.05, "HISS": 0.08}, {"member": "(+1/0)", "note": "DD-r²SCAN's rests on an extended curve.", "HSE06": 0.03, "DD-r²SCAN": 0.0, "HISS": 0.0}, {"member": "(0/-1)", "r²SCAN": 0.03}, {"member": "(-1/-2)", "note": "HSE06's, DD-r²SCAN's and r²SCAN's rest on an extended curve."}]}]}